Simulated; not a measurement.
{"formula": "Cu3Ag", "space_group": "P4/mmm", "property": "Bader charges", "method": {"name": "r²SCAN, with Bader's analysis of the density", "program": "our DFT code", "known_error": "In our tests on over 100 crystals, our DFT code's and VASP's mean charges of an element differed by 0.01 e in the median, and by about 0.3 e at most, in perchlorates, where our DFT code's match a calculation with all the electrons."}, "notes": ["Sites are numbered by element in the order of the structure's list, and are given only where an element's atoms differ by 0.05 e or more.", "A Bader charge is not an oxidation state: in a salt it's usually smaller, and in an alloy it also counts how the atoms share the space.", "Our own script averages the atoms' charges, and gives any maximum of the density on a bond between two like atoms of a non-metal or metalloid to those atoms.", "Electrons between the atoms, as in an electride, count as an atom's unless the density has a maximum there."], "caution": "The crystal's structure or ground state is in some doubt; see the notes after the results.", "values": {"mean_charges_e": {"Cu": 0.03, "Ag": -0.1}, "charges_of_unlike_sites_e": {"Cu1": 0.0, "Cu2": 0.11, "Cu3": 0.05, "Cu4": -0.01}, "mean_basin_volumes_Å3": {"Cu": 11.9, "Ag": 15.9}}, "structure": {"cell": {"a": 2.725, "c": 13.942}, "sites": [["Cu", "1a", 0, 0, 0], ["Cu", "1b", 0, 0, 0.5], ["Cu", "2g", 0, 0, 0.2248], ["Cu", "2h", 0.5, 0.5, 0.1124], ["Ag", "2h", 0.5, 0.5, 0.3627]], "relaxed_in": "r²SCAN", "starting_structure": "a calculated one from the Open Quantum Materials Database"}, "ground_state": {"method": "r²SCAN", "program": "our DFT code", "energy_above_hull_meV_per_atom": 80, "magnetic_order": "none"}, "notes_on_the_results": {"notes": ["The remaining notes are on the crystal's structure and ground state.", "Another structure of this formula, one from OQMD in space group P4/nmm, lies 22 meV per atom below the crystal."]}, "run_times": {"this_property": ["Our DFT code, r²SCAN single point with Bader charges (8 atoms, 900 k-points): 23 s on 4 vCPUs (AMD EPYC)."]}}